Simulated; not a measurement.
{"formula": "Rh3In2Ga", "space_group": "Cmmm", "property": "Bader charges", "method": {"name": "r²SCAN, with Bader's analysis of the density", "program": "our DFT code", "known_error": "In our tests on over 100 crystals, our DFT code's and VASP's mean charges of an element differed by 0.01 e in the median, and by about 0.3 e at most, in perchlorates, where our DFT code's match a calculation with all the electrons."}, "notes": ["Sites are numbered by element in the order of the structure's list, and are given only where an element's atoms differ by 0.05 e or more.", "A Bader charge is not an oxidation state: in a salt it's usually smaller, and in an alloy it also counts how the atoms share the space.", "Our own script averages the atoms' charges, and gives any maximum of the density on a bond between two like atoms of a non-metal or metalloid to those atoms.", "Electrons between the atoms, as in an electride, count as an atom's unless the density has a maximum there."], "values": {"mean_charges_e": {"Rh": -0.67, "In": 0.69, "Ga": 0.62}, "charges_of_unlike_sites_e": {"In1": 0.66, "In2": 0.76, "In3": 0.68}, "mean_basin_volumes_Å3": {"Rh": 17.4, "In": 14.7, "Ga": 11.6}}, "structure": {"cell": {"a": 4.325, "b": 12.994, "c": 6.623}, "sites": [["Rh", "4k", 0, 0, 0.2611], ["Rh", "8n", 0, 0.3286, 0.271], ["In", "2b", 0.5, 0, 0], ["In", "2c", 0.5, 0, 0.5], ["In", "4i", 0, 0.1668, 0], ["Ga", "4j", 0, 0.1663, 0.5]], "relaxed_in": "r²SCAN", "starting_structure": "a calculated one from the Alexandria database"}, "ground_state": {"method": "r²SCAN", "program": "our DFT code", "energy_above_hull_meV_per_atom": 27, "magnetic_order": "none"}, "run_times": {"this_property": ["Our DFT code, r²SCAN single point with Bader charges (12 atoms, 480 k-points): 60 s on 4 vCPUs (AMD EPYC)."]}}